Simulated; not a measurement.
{"formula": "Eu4As2O", "space_group": "I4/mmm", "property": "magnetic moments under pressure", "method": {"name": "r²SCAN+rVV10, from cells of slightly less and more volume with the shape and atoms relaxed, at 0 K", "program": "dft", "known_error": "In our tests of r²SCAN on three strongly magnetic metals, the net moment's fall with pressure was within 12% of the measured one in two of them, but three times too small in YFe₂, and in 29 crystals whose d ln m/d ln V was 1 or more, another meta-GGA found no magnetic order in half, and typically differed by a factor of two in the rest."}, "notes": ["The remaining notes are on the crystal's structure and ground state.", "r²SCAN can make the volume of a compound of divalent Eu 5% too small."], "caution": "The crystal's structure or ground state is in some doubt; see the notes after the results.", "structure": {"cell": {"a": 4.71, "c": 15.83}, "sites": [["Eu", "4c", 0, 0.5, 0], ["Eu", "4e", 0, 0, 0.1725], ["As", "4e", 0, 0, 0.3647], ["O", "2a", 0, 0, 0]], "relaxed_in": "r²SCAN+rVV10", "starting_structure": "a measured one from the Crystallography Open Database"}, "values": {"log_moment_slope_with_log_volume": 0.01, "hydrostatic_bulk_modulus_GPa": 58.9}, "ground_state": {"method": "r²SCAN+rVV10", "program": "dft", "energy_above_hull_meV_per_atom": 3, "magnetic_order": "ferromagnetic"}, "notes_on_the_results": {"notes": ["With 2% less and more volume (steps of 0.02 in ln V), and the shape and atoms relaxed, in the same magnetic order, the pressure changes by +1.23 and −1.13 GPa, which is a bulk modulus of 58.9 GPa. Each 1% of volume changes a by 0.32% and c by 0.36%.", "The integral of the spin density's size, which is 4.11 μB per atom, changes by −0.01% when squeezed and by +0.01% when stretched, so d ln m/d ln V is 0.01. The net moment changes by −0.001 and +0.001 μB per formula unit.", "The remaining notes are on the crystal's structure and ground state.", "Its volume ends 6% smaller than in the measured structure from which it began, which is beyond the usual error.", "r²SCAN puts europium's filled 4f states too high, which often closes a gap, and then makes its magnetic order unreliable. In that functional the crystal's electrons nearly fill whole bands, so the real one may well be a semiconductor.", "r²SCAN+rVV10 can choose the wrong magnetic order in a metal."]}, "run_times": {"this_property": ["r²SCAN+rVV10 relaxation in a fixed cell, 5 runs (7 atoms, 512 k-points, spin-polarised): from 14 s (1 step) to 24 s (3 steps) on 16 vCPUs (AMD EPYC), summing to 96 s."]}}